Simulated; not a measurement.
{"formula": "NiPS3", "space_group": "C2/m", "property": "the band gap in the modified Becke–Johnson potential, a semilocal stand-in for a hybrid", "method": {"name": "the mBJ potential, starting from the crystal as relaxed in r²SCAN+rVV10", "program": "VASP 6.6.1", "run_in": "mBJ", "in_general": "Tran and Blaha's potential (2009) is made for gaps. It is self-consistent on the ground state's structure and magnetic order, without spin–orbit coupling. In our tests against measured gaps, it erred by 0.2 eV without bias for 29 common s–p semiconductors, where r²SCAN was 0.55 too low. mBJ averaged 0.7 too low for wide-gap insulators, 0.4 for empty d shells and 1.3 for copper(I). Open d shells can be far off. VASP gives the potential and its levels, and our own scripts find the band edges.", "caveats": ["The authors of mBJ fitted its two parameters to the measured band gaps of 23 solids, and this crystal may have been among them."]}, "structure": {"cell": {"a": 5.806, "b": 10.053, "c": 6.628, "beta": 106.88}, "sites": [["Ni", "4g", 0, 0.1666, 0], ["P", "4i", 0.4424, 0, 0.8295], ["S", "4i", 0.2384, 0, 0.241], ["S", "8j", 0.2516, 0.3287, 0.2403]], "relaxed_in": "r²SCAN+rVV10", "starting_structure": "a calculated one from the Materials Project"}, "values": {"band_gap_in_mBJ_in_eV": 2.26, "excess_of_the_least_direct_gap_over_the_band_gap_in_mBJ_in_eV": 0.05}, "notes_on_the_results": {"notes": ["Band gap in mBJ, by VASP, on the structure and in the magnetic order that r²SCAN+rVV10 gave: 2.26 eV, indirect. The least direct gap is 2.31 eV. That is in the zone of the magnetic cell, which is twice as large as the crystal's primitive cell and folds its bands.", "The potential's strength c, which follows from the cell's mean of |∇ρ|/ρ, is 1.25. Becke and Johnson's own potential has c = 1.", "Band gap in r²SCAN+rVV10 itself, by our DFT code in the ground state: 1.54 eV, indirect.", "Moments within atomic spheres in mBJ: Ni 1.55 μB (r²SCAN+rVV10 has 1.39)."]}, "run_times": {"this_calculation": ["VASP, mBJ ground state and band-edge search, including its r²SCAN start (20 atoms, 24 k-points, spin-polarised): 47 min on 16 vCPUs (AMD EPYC)."]}}